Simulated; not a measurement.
{"formula": "K5EuTaP4", "space_group": "Cc", "property": "refractive index and optical absorption", "method": {"name": "r²SCAN+rVV10 by independent particles, moved to HSE06's gap, without excitons, local fields, phonons or spin–orbit coupling", "program": "dft", "known_error": "In our test on PbTe, whose gap spin–orbit coupling nearly closes, this method falsely made it a solar cell of 28% efficiency."}, "notes": ["Spin–orbit coupling, which is left out, may change the gap and this spectrum.", "The onsets share the error of HSE06's gap. In our tests on three rock-salt chalcogenides of divalent europium, HSE06's gap was 1 to 1.5 eV narrower than the measured one, and we have no test on its other compounds.", "Coordinates of k are in the reciprocal axes of the conventional cell.", "The remaining notes are on the crystal's structure and ground state.", "r²SCAN can make the volume of a compound of divalent Eu 5% too small.", "r²SCAN puts europium's filled 4f states too high, so the real gap may be much wider than r²SCAN's.", "The ground state's two gaps alone don't show whether spin–orbit coupling has inverted the bands.", "With spin–orbit coupling a gap in r²SCAN+rVV10 is usually too narrow, unless the bands are inverted, so it needn't be nearer the real one than the gap without.", "r²SCAN+rVV10 can choose the wrong magnetic order, or give one to a crystal that really has none."], "caution": "Some of these results are doubtful; see the notes after them.", "values": {"refractive_index_at_long_wavelengths": 2.31, "electronic_permittivity": 5.32, "refractive_index_at_589_nm": 2.4, "refractive_index_at_589_nm_by_polarisation": {"along b": 2.31, "at 37° from a": 2.39, "at 33° from c": 2.51}, "birefringence_at_long_wavelengths": 0.118, "birefringence_at_589_nm": 0.194, "abbe_number": null, "onset_of_direct_absorption_at_1_per_μm_eV": 1.84, "onset_above_band_gap_eV": 0.09, "onset_of_direct_absorption_at_10_per_μm_eV": 1.93, "direct_absorption_at_589_nm_per_μm": 6.6, "efficiency_of_an_ideal_solar_cell_0.5_μm_thick_by_direct_absorption_percent": 24.5}, "structure": {"cell": {"a": 9.996, "b": 17.508, "c": 7.603, "beta": 93.66}, "sites": [["K", "4a", 0, 0.029, 0], ["K", "4a", 0.0069, 0.3615, 0.316], ["K", "4a", 0.2295, 0.4289, 0.7685], ["K", "4a", 0.2933, 0.0681, 0.344], ["K", "4a", 0.2963, 0.265, 0.4987], ["Eu", "4a", 0.2019, 0.235, 0.0084], ["Ta", "4a", 0.0034, 0.1698, 0.6049], ["P", "4a", 0.0211, 0.1737, 0.2915], ["P", "4a", 0.1972, 0.1077, 0.7395], ["P", "4a", 0.2981, 0.3919, 0.1736], ["P", "4a", 0.4982, 0.2017, 0.2157]], "relaxed_in": "r²SCAN+rVV10", "starting_structure": "a guess, made by putting other elements into another crystal's structure, and relaxing or resizing it with learned potentials"}, "ground_state": {"method": "r²SCAN+rVV10", "program": "dft", "energy_above_hull_meV_per_atom": 0, "magnetic_order": "ferromagnetic", "kind_of_order_is_decided_in_this_method": false}, "notes_on_the_results": {"notes": ["Spin–orbit coupling takes much of r²SCAN+rVV10's gap, so this spectrum, which lacks it, may be far from the real one.", "Every transition is moved up by 1.44 eV, which makes the least direct gap 1.82 eV, as in HSE06. The band gap in HSE06 is 1.75 eV, and without phonons nothing is absorbed between the two.", "The transition across r²SCAN+rVV10's least direct gap, at the zone-boundary point k = (0, 1, 0), is weak: its Kane energy 2|p|²/m is 0.02 eV, as a mean over polarisations. That is summed over the 2 transitions within about 0.03 eV of the lowest. The first transition at that point whose mean Kane energy is 1 eV or more lies 2.20 eV higher.", "The polarisations' onsets lie close together: their spread, from where one reaches 1 per μm to where all do, is 0.05 eV.", "Up to 9 eV, the mean ε₂, smoothed by 0.1 eV, has 5 peaks, of which the lowest in energy and the most prominent are 1.9 at 2.0 eV, 6.3 at 4.0 eV, 6.5 at 4.7 eV and 5.7 at 5.9 eV.", "Light of 589 nm lies above the direct gap, so the index there is the real part of a complex one, which we haven't tested and which can change fast with the wavelength. The mean index doesn't rise from 656 nm to 486, where it is 2.90 and 2.43, so it has no Abbe number.", "Sunlight (AM1.5G) offers 21.2 mA/cm² above the band gap of 1.75 eV, of which a film 500 nm thick on a mirror, with no reflection at its front, absorbs 18.5 by direct transitions. With only the radiative loss of a perfect absorber with that gap, a film's efficiency would be 24.5%. That is as uncertain as the absorption near the edge.", "The shift exceeds the gap that it corrects, so the strength of the absorption near the edge is uncertain. Where that absorption is strong, the index is uncertain too, even at long wavelengths. In a magnet one shift for all transitions is crude, and those within an ion's own shell, which colour many such crystals, are missing. r²SCAN+rVV10 misplaces the f levels of Eu, so the transitions from or to them are unreliable.", "The remaining notes are on the crystal's structure and ground state.", "The magnetic order is undecided, since the lowest states are too close to rank with confidence."]}, "run_times": {"this_property": ["HSE06 single point with band energies (22 atoms, 12 k-points, bands at 7 k-points, spin-polarised): 1.8 min on 32 vCPUs (Intel Xeon).", "r²SCAN+rVV10 single point with independent-particle optics (22 atoms, 72 k-points, 36-point k-mesh for the optics, 252 bands, k·p interpolation between the k-points, spin-polarised): 73 s on 16 vCPUs (AMD EPYC).", "r²SCAN+rVV10 single point with independent-particle optics (22 atoms, 72 k-points, 1 k-point for the optics, 63 empty bands, spin-polarised): 5.4 min on 16 vCPUs (Intel Xeon).", "Together these used 2.7 vCPU-hours."]}}